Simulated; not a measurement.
{"formula": "Ca(NH2)2", "space_group": "P2_1/c", "property": "dielectric response", "method": {"name": "r²SCAN perturbation theory, at 0 K", "program": "dft"}, "notes": ["Harmonic stretches of bonds to H lie several per cent above the real ones.", "Any group that turns in the real crystal, and would add to the static permittivity, is held here in one orientation.", "The indices and the reflectance, at normal incidence, hold well below the gap and above the vibrations, and the polarisability is by Clausius and Mossotti's relation. A single permittivity is a mean over directions, and the single index and the reflectance follow from the mean electronic permittivity. The principal indices are listed lowest first, and the birefringence is their spread.", "Tensors have x along a and y in the plane of a and b, and a Born tensor is that of the atom at its site's listed position, with a row for each direction of the field. An element's sites are numbered in the structure's order.", "The listed frequencies are harmonic, at Γ and transverse, with each degenerate set given once. Stability away from Γ wasn't calculated.", "The remaining notes are on the crystal's structure and ground state.", "The gap in r²SCAN is typically 20 to 30% too narrow, by our tests."], "caution": "Some of these results are doubtful; see the notes after them.", "values": {"static_permittivity": 8.05, "electronic_permittivity": 2.83, "ionic_permittivity": 5.21, "refractive_index": 1.68, "principal_refractive_indices": [1.676, 1.676, 1.699], "birefringence": 0.023, "reflectance_below_the_gap": 0.065, "electronic_polarisability_Å3_per_formula_unit": 6.08, "static_permittivity_tensor": [[6.87, 0, 1.82], [0, 9.24, 0], [1.82, 0, 8.03]], "electronic_permittivity_tensor": [[2.88, 0, -0.02], [0, 2.81, 0], [-0.02, 0, 2.81]], "born_charges_e": [{"site": "Ca", "mean": 2.15, "tensor": [[2.24, -0.02, -0.11], [-0.02, 2.07, 0.01], [-0.1, 0.01, 2.13]]}, {"site": "N1", "mean": -1.29, "tensor": [[-1.23, 0.29, -0.11], [0.27, -1.36, 0.41], [-0.12, 0.4, -1.28]]}, {"site": "N2", "mean": -1.33, "tensor": [[-1.28, 0.28, -0.09], [0.29, -1.39, 0.38], [-0.1, 0.38, -1.31]]}, {"site": "H1", "mean": 0.11, "tensor": [[0.05, 0, 0.2], [0.04, 0.25, -0.13], [0.24, -0.11, 0.03]]}, {"site": "H2", "mean": 0.1, "tensor": [[0.04, -0.2, -0.05], [-0.2, 0.07, -0.12], [-0.06, -0.12, 0.2]]}, {"site": "H3", "mean": 0.13, "tensor": [[-0.03, 0.11, 0.12], [0.13, 0.21, 0.01], [0.1, 0.02, 0.2]]}, {"site": "H4", "mean": 0.13, "tensor": [[0.21, -0.03, 0.03], [-0.02, 0.15, -0.19], [0.04, -0.18, 0.03]]}], "infrared_active_frequencies_cm-1": [58, 131, 143, 144, 185, 194, 202, 256, 259, 274, 285, 287, 293, 300, 300, 319, 328, 363, 412, 456, 494, 566, 623, 628, 652, 658, 736, 1492, 1507, 1515, 1573, 3396, 3397, 3400, 3400, 3479, 3480, 3483, 3485], "permittivity_that_each_adds": [0.0, 0.12, 0.23, 0.09, 0.05, 0.0, 0.0, 1.53, 1.59, 0.17, 0.02, 0.21, 0.2, 0.77, 0.02, 0.01, 0.0, 0.01, 0.03, 0.0, 0.0, 0.0, 0.06, 0.05, 0.01, 0.01, 0.0, 0.01, 0.0, 0.0, 0.0, 0.0, 0.0, 0.0, 0.0, 0.0, 0.0, 0.0, 0.0], "other_optical_frequencies_cm-1": [106, 129, 134, 142, 176, 180, 192, 203, 204, 245, 266, 283, 290, 294, 299, 300, 324, 333, 335, 349, 362, 404, 439, 491, 500, 534, 565, 570, 664, 679, 1522, 1526, 1542, 1543, 3397, 3398, 3399, 3400, 3480, 3486, 3486, 3488], "highest_polar_longitudinal_frequency_cm-1": 3485}, "structure": {"cell": {"a": 6.344, "b": 7.196, "c": 6.263, "beta": 110.01}, "sites": [["Ca", "4e", 0.2501, 0.122, 0.0024], ["N", "4e", 0.0045, 0.643, 0.2778], ["N", "4e", 0.4729, 0.1144, 0.7512], ["H", "4e", 0.0396, 0.5922, 0.1415], ["H", "4e", 0.1266, 0.7407, 0.3429], ["H", "4e", 0.3909, 0.6838, 0.7603], ["H", "4e", 0.4279, 0.0275, 0.6139]], "relaxed_in": "r²SCAN", "starting_structure": "a calculated one from the Materials Project"}, "ground_state": {"method": "r²SCAN", "program": "dft", "energy_above_hull_meV_per_atom": 0, "magnetic_order": "none"}, "notes_on_the_results": {"notes": ["Of the 5.21 that the ions add to the mean permittivity, 1.59 comes from the vibration at 259 cm⁻¹ (kinetic energy 47% H, 38% N and 14% Ca), 1.53 from that at 256 cm⁻¹ (51% H, 36% N and 13% Ca) and 0.77 from that at 300 cm⁻¹ (50% N and 43% Ca). The lowest vibration that adds 0.1 or more is at 131 cm⁻¹ (39% H, 32% N and 29% Ca), and adds 0.12. The polar vibrations' mean frequency, weighted by what each adds and taken over inverse squares, is 243 cm⁻¹.", "The lowest optical vibration's kinetic energy is 64% N and 36% H, and the highest one's 92% H.", "The lowest vibration at Γ, at 58 cm⁻¹, is too near zero to tell whether the crystal would distort.", "The structure's symmetry forbids piezoelectricity."], "on_the_method": {"known_error": "In our tests against measurements, in r²SCAN, electronic permittivities of main-group and closed-shell compounds were typically 4% too high (65 crystals), and static ones under 20 were 4% off (85, mostly measured at room temperature), but no tested crystal was molecular or hydrogen-bonded."}}, "run_times": {"this_property": ["r²SCAN DFPT Γ-point phonons, permittivity and Born charges with their ground state (28 atoms, 40 k-points, further k-points of its own for the field's response): 39 s on 16 vCPUs (AMD EPYC)."]}}